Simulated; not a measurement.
{"formula": "InPuBr5", "space_group": "P-1", "property": "effective masses", "method": {"name": "r²SCAN+rVV10 without spin–orbit coupling or phonons, as the bare bands' conductivity masses, averaged over each edge's carriers at 300 K", "program": "The DFT code and BoltzTraP2 26.3.1", "known_error": "Our tests don't cover masses that fail their checks, or that are from a gap under 0.1 eV."}, "notes": ["Carrier masses, by BoltzTraP2 on the DFT code's bands in r²SCAN+rVV10 without spin–orbit coupling, whose gap is 0.09 eV. They are averaged over the carriers in all of a band edge's valleys at 300 K, with one relaxation time. The figures in these notes are only a guide, and aren't given as values.", "In reality an actinide's 5f bands are much changed by spin–orbit coupling and by correlation, which are left out, so the figures for any edge that is made of them are only a rough guide.", "The remaining notes are on the crystal's structure and ground state.", "A partly filled 5f shell has several states in r²SCAN, and a calculation can end in one that is up to 0.1 eV per atom above the lowest, with another gap and another ranking of the magnetic orders. An order of the 5f electrons can distort a crystal far more here than it really does: in our tests it strained a cubic one by 3.5%.", "r²SCAN puts the filled 5f levels of plutonium too high and the empty ones too low, so the real gap may be much wider than r²SCAN's, as it was by 1.5 to 2 eV in our tests of three dioxides.", "r²SCAN+rVV10 can choose the wrong magnetic order, or give one to a crystal that really has none."], "caution": "Some of these results are doubtful; see the notes after them.", "structure": {"cell": {"a": 6.831, "b": 7.07, "c": 10.422, "alpha": 98.91, "beta": 108.28, "gamma": 92.38}, "sites": [["In", "2i", 0.4185, 0.4773, 0.2949], ["Pu", "1a", 0, 0, 0], ["Pu", "1b", 0, 0, 0.5], ["Br", "2i", 0.0263, 0.1913, 0.2757], ["Br", "2i", 0.1916, 0.6954, 0.1121], ["Br", "2i", 0.2216, 0.3282, 0.6976], ["Br", "2i", 0.3533, 0.7778, 0.516], ["Br", "2i", 0.4033, 0.2059, 0.0737]], "relaxed_in": "r²SCAN+rVV10", "starting_structure": "a guess, made by putting other elements into a known structure and scaling its cell"}, "values": {"electron_mass_mₑ": null, "hole_mass_mₑ": null}, "ground_state": {"method": "r²SCAN+rVV10", "program": "dft", "energy_above_hull_meV_per_atom": 159, "magnetic_order": "antiferromagnetic", "kind_of_order_is_decided_in_this_method": false}, "notes_on_the_results": {"notes": ["Electrons: 0.53 mₑ at 27° from b, 1.02 at 26° from [111] and 2.93 at 7° from [10−1], with a harmonic mean of 0.93. Their density-of-states mass, with all bands and valleys, is 0.98 mₑ. At the edge's own wavevector, the next band of its spin lies 0.43 eV higher. Among the states within 0.1 eV of the edge, that vertical distance falls to about 0.29 eV.", "Holes: 0.90 mₑ at 23° from [1−10], 2.56 at 25° from [111] and 6.24 at 6° from [10−1], with a harmonic mean of 1.80. Their density-of-states mass, with all bands and valleys, is 3.42 mₑ. At the edge's own wavevector, the next band of its spin lies 0.42 eV lower. Among the states within 0.1 eV of the edge, that vertical distance falls to about 0.07 eV.", "The magnetic cell is twice as large as the crystal's primitive cell. That folds the bands, so the next band can be the same one, brought from another wavevector.", "With a gap under 0.1 eV the masses are unsure, since a slight error in the levels could close it, or change a light mass greatly.", "The remaining notes are on the crystal's structure and ground state.", "The crystal's relaxation began in space group C2/c with 14 atoms in the primitive cell, and didn't keep that symmetry.", "The ground state's moments on plutonium are the spins alone, without the orbital moments that spin–orbit coupling brings. The real moments on plutonium, and their order, may be quite different, or they may vanish.", "The magnetic order is undecided, since the lowest states are too close to rank with confidence.", "Against the structure on which the magnetic orders were first compared, the lowest one's relaxation strains the crystal by up to 6.8% and shifts atoms by up to 0.99 Å."]}, "run_times": {"this_property": ["r²SCAN+rVV10 single point with band energies, 7 runs (28 atoms, 120 k-points, spin-polarised): from 6.1 min to 14 min (both of those: bands at 160 k-points) on 16 vCPUs (AMD EPYC), summing to 62 min.", "BoltzTraP2, band interpolation and Boltzmann transport (28 atoms, 14 bands, 562 irreducible k-points): 5 s on 4 vCPUs (AMD EPYC).", "Together these used 17 vCPU-hours."]}}